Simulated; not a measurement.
{"formula": "Ta2IrPd6", "space_group": "C2/m", "property": "relaxed structure and formation energy", "method": {"name": "r²SCAN", "program": "dft", "known_error": "On alloys and other crystals with few anions or none in our tests, it missed measured formation enthalpies by 0.05 eV per atom and volumes by 1.5% on average. Its competing phases and elements may have used any of our builds. Put on one zero, their energies agreed within 0.13 meV per atom in nine of ten, but about one magnetic run in fifty ended in another state."}, "notes": ["A learned potential took the relaxation's first steps, and DFT finished it. No distortion of lower symmetry was looked for, except any that an order of spins or orbitals brings, so the crystal may be unstable against one.", "The values with spin–orbit coupling rest on a further run, with no atom moved. All the others leave it out.", "The hull is built from a list of measured and predicted phases of these elements, in the same method. Most of those were relaxed by a learned potential and then loosely by DFT, which in a few left the potential's cell as it was.", "In our tests the cohesive energies of 22 transition metals missed by 0.4 eV per atom on average, and a compound carries its elements' errors in proportion.", "The states at the Fermi level are averaged over about 0.1 eV.", "A label such as Pd1 counts that element's sites, in the structure's order.", "The formation energy is relative to bcc Ta, fcc Ir and fcc Pd (ferromagnetic in r²SCAN, unlike the real metal; the moments lower that metal by about 10 meV per Pd atom).", "Our list of phases has no other structure of this formula, so none was compared."], "values": {"formation_energy_eV_per_atom": -0.412, "energy_above_hull_meV_per_atom": 82, "cohesive_energy_eV_per_atom": 5.71, "band_gap_eV": 0.0, "states_at_fermi_level_per_eV_per_atom": 0.52, "unenhanced_sommerfeld_coefficient_mJ_per_K2_per_mol_of_atoms": 1.23, "density_g_per_cm3": 14.42, "volume_Å3_per_atom": 15.26, "magnetic_order": "none", "formation_energy_with_spin_orbit_eV_per_atom": -0.411, "band_gap_with_spin_orbit_eV": 0.0, "states_at_fermi_level_with_spin_orbit_per_eV_per_atom": 0.54, "dimensions_of_bonding": 3, "is_polar": false, "nearest_neighbours_Å": {"Ta–Pd": 2.67, "Pd–Pd": 2.68, "Ta–Ir": 2.68}, "neighbours": {"Ta": "9 Pd at 2.67 to 2.85 Å, 2 Ir at 2.68 Å and 1 Ta at 3.09 Å [cuboctahedron]", "Ir": "4 Ta at 2.68 Å and 8 Pd (4 at 2.76, 2 at 2.78 and 2 at 2.81 Å) [cuboctahedron]", "Pd1": "7 Pd at 2.68 to 2.89 Å, 1 Ir at 2.78 Å and 4 Ta (2 at 2.78 and 2 at 2.84 Å) [cuboctahedron]", "Pd2": "3 Ta (2 at 2.70 and 1 at 2.85 Å), 8 Pd at 2.73 to 2.87 Å and 1 Ir at 2.81 Å [cuboctahedron]", "Pd3": "2 Ta at 2.67 and 2.78 Å, 2 Ir at 2.76 Å and 8 Pd at 2.78 to 2.89 Å [cuboctahedron]"}, "shortest_distances_of_other_pairs_Å": {"Ir–Ir": 3.85}, "lowest_mixture_of_other_formulas": [{"formula": "TaPd3", "space_group": "I4/mmm", "share_of_atoms": 0.518, "formation_energy_eV_per_atom": -0.481, "structure_is_from": "the Materials Project"}, {"formula": "TaPd5", "space_group": "Cmmm", "share_of_atoms": 0.333, "formation_energy_eV_per_atom": -0.4, "structure_is_from": "Alexandria"}, {"formula": "TaIr3", "space_group": "Pm-3m", "share_of_atoms": 0.148, "formation_energy_eV_per_atom": -0.751, "structure_is_from": "the Materials Project"}], "energy_above_that_mixture_meV_per_atom": 82}, "structure": {"cell": {"a": 11.979, "b": 3.851, "c": 6.278, "beta": 108.51}, "sites": [["Ta", "4i", 0.4412, 0, 0.686], ["Ir", "2a", 0, 0, 0], ["Pd", "4i", 0.1044, 0, 0.6631], ["Pd", "4i", 0.2199, 0, 0.3376], ["Pd", "4i", 0.3345, 0, 0.9998]], "relaxed_in": "r²SCAN", "before_relaxation": {"source": "a calculated one from the Alexandria database", "space_group": "C2/m", "cell": {"a": 12.085, "b": 3.892, "c": 6.32, "beta": 108.53}, "sites": [["Ta", "4i", 0.4415, 0, 0.6856], ["Ir", "2a", 0, 0, 0], ["Pd", "4i", 0.1042, 0, 0.6632], ["Pd", "4i", 0.2198, 0, 0.3373], ["Pd", "4i", 0.3348, 0, 0.9998]]}}, "notes_on_the_results": {"notes": ["No lower state came from starting with parallel spins."]}, "run_times": {"relaxation_and_ground_state": ["The learned potential PET-MAD, first guess at the structure, which DFT may not use (9 atoms): 10 s on 4 vCPUs (Intel Xeon).", "r²SCAN single point, 2 runs (9 atoms): 9 s (72 k-points, spin-polarised) and 14 s (243 k-points, light settings) on 4 vCPUs.", "r²SCAN single point, 3 runs (9 atoms): from 5 s to 12 s (both of those: 243 k-points, spin-polarised, light settings) on 16 vCPUs, summing to 27 s.", "r²SCAN relaxation (9 atoms, 288 k-points, 6 steps): 11 s on 16 vCPUs (AMD EPYC).", "r²SCAN single point with band energies (9 atoms, 360 k-points, bands at 463 k-points): 13 s on 16 vCPUs (AMD EPYC).", "r²SCAN single point with density of states (9 atoms, 196 k-points, 1,568-point k-mesh for the density of states): 6 s on 16 vCPUs (AMD EPYC).", "r²SCAN+SOC single point with density of states (9 atoms, 196 k-points, 1,568-point k-mesh for the density of states): 40 s on 16 vCPUs (AMD EPYC).", "Together these used 28 vCPU-minutes."]}}